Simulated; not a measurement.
{"fragment": "Ta(NH3)Br2", "formula": "TaH3NBr2", "face": "ε-TaN(10-11)", "about": "Part of a network of reactions for the thermal atomic layer deposition of TaN on itself. The slab was cut from the crystal at rev-vdW-DF2's lattice (a = 5.210, c = 2.913 Å), and is 9.2 Å thick, with its lowest 58% of atoms held and N outermost. In rev-vdW-DF2 it had the lowest surface energy of 12 endings with the film's own formula, of 4 low-index faces that aren't polar, each in its smallest cell. In rev-vdW-DF2's tests of this slab with Cl, CO and an adatom, a finer k-mesh than the energies' moved an energy of adsorption by up to 0.02 eV (0.7%), a wider cell (where the site was the same) by 0.006 eV (0.3%), and more held layers by 0.03 eV (1.1%), where the percentages are of those energies' mean size. Vibrations are taken on a rigid slab, so by the reduced mass the stretch of a bond to one of its N, other than H's, can be a quarter or more too low. The film is taken to be this form of the crystal, though it may grow in another, or be amorphous.", "method": "Plane-wave PAW DFT. rev-vdW-DF2 made the structures and vibrations, from starts that learned potentials proposed, and r²SCAN+rVV10, optB88-vdW and RPBE are single points on those structures. optB88-vdW is close kin to rev-vdW-DF2, so their agreement shows little, and RPBE has no dispersion, so it binds large fragments too weakly. A star marks what is adsorbed. Each fragment is alone in its cell on a clean face, where a film that grows is crowded and rough. Energies are electronic, with no zero-point energy unless they say so. The slab is Ta48N48, with its lowest 56 atoms held, in a cell of 1.12 nm² by 25 Å, with a dipole correction. Its k-mesh is 2×2 shifted for structures and 3×3 shifted for energies, which are extrapolated from a Gaussian smearing of 0.2 eV. Each energy had a search for lower electronic states. rev-vdW-DF2's also tested for a magnet, and the other methods have spin only where it found one. Free molecules and solids were relaxed in rev-vdW-DF2 too, in cells and meshes of their own, and each method has one cutoff for them and the slab. Atoms count as bonded within 1.22 times the sum of their covalent radii plus 0.1 Å, and hollows of different stacking aren't told apart. Wavenumbers are with the slab held still, so by the reduced mass the stretch of a bond to one of its atoms is too low, by up to about half where that atom is much the lighter.", "search": "The learned potential PET-MAD relaxed 112 starts, which were made by docking it at random sites. It then tried 64 changes to the lowest. Another learned potential relaxed 144 more starts. DFT relaxed 5 of the proposed structures.", "known_errors": ["Against 9 binding energies of H, O and small molecules on Ru, Rh and Ir, derived from measurements, the mean absolute error was 0.33 eV (29% of the mean size) in rev-vdW-DF2, 0.49 (43%) in r²SCAN+rVV10, 0.33 (29%) in optB88-vdW and 0.29 (25%) in RPBE. In rev-vdW-DF2, all of them were too strong. RPBE's error is mostly that of NH₃ and two alkanes, which it binds too weakly or not at all. In rev-vdW-DF2, 7 differences between them of over 0.2 eV (0.61 on average) were 25% off, and 100% had the right sign. So rev-vdW-DF2 missed our pass mark (0.2 eV and 25%, with differences under 50% off and 85% right in sign). Trends between faces are barely tested. No measured case had a halogen, a precursor or a large ligand, or was on Mo or a compound.", "In all 26 whole reactions that were checked against tabulated enthalpies (of metal halides, carbonyls and RuO₄), all four methods put the way from the gaseous precursor to the film too far uphill, by a mean 1.6 to 1.9 eV a molecule (47% to 57% of the mean size). Their spread doesn't show this error, and how it's shared among the steps is unknown.", "A random 75 early fragments were searched again, about three times as hard and from another seed. In rev-vdW-DF2 that found a state over 0.1 eV lower (3% of a mean formation energy) in 6 of them, by at most 0.8 eV. The larger ones among them had had about 50 to 65 starts on PET-MAD, where later ones have 112."], "first_starts_that_became_something_else_on_PET-MAD": {"Ta(NH3)Br* + Br*": 18, "TaBr2* + NH3*": 5, "TaH(NH2)Br2*": 1}, "formation_energy_eV": {"reaction": "Ta(solid) + 2 HBr(g) + NH3(g) → Ta(NH3)Br2* + H2(g)", "rev-vdW-DF2": -5.0, "r²SCAN+rVV10": -5.38, "optB88-vdW": -5.19, "RPBE": -3.62, "range": "1.76 eV, 37% of their mean size (0.38 eV without RPBE)", "signs": "agree"}, "in_rev-vdW-DF2": {"bonded": "Ta to 2 N and 5 Ta; Br to 2 Ta; Br to 1 Ta", "bonds_to_the_slab_Å": {"Ta1–N(s)": [2.02, 2.08], "Ta1–Ta(s)": [2.63, 3.13, 3.3, 3.4, 3.63], "Br2–Ta(s)": [2.96, 3.03], "Br3–Ta(s)": [2.83]}, "own_bonds_Å": {"Ta1–Br2": 2.66, "Ta1–Br3": 2.74, "Ta1–N4": 2.31, "N4–H5": 1.03, "N4–H6": 1.03, "N4–H7": 1.02}, "bader_charge_e": 0.35, "bader_charges_e": {"Ta1": 1.53, "Br2": -0.63, "Br3": -0.64, "N4": -1.08, "H5": 0.38, "H6": 0.39, "H7": 0.39}, "work_function_eV": {"clean": 4.28, "with_it": 3.4}, "d_band_centre_of_the_bonded_atoms_when_clean_eV": 0.92, "largest_move_of_a_slab_atom_Å": 0.21, "wavenumbers_cm-1": "40 48 59 81 85 93 100 115 141 141 177 204 353 581 592 1192 1592 1598 3321 3416 3447", "poses_and_their_eV_above_it_on_the_structures_mesh": [["Ta to 2 N and 5 Ta; Br to 2 Ta; Br to 1 Ta", 0.0], ["Ta to 2 N and 4 Ta; Br to 1 Ta", 0.11], ["Ta to 1 N and 4 Ta; Br to 1 Ta (×2)", 0.11]], "structure_Å": "Ta1 0.00 0.00 0.97; Br2 1.97 1.62 1.73; Br3 -2.07 1.36 2.14; N4 0.08 -1.18 2.96; H5 -0.57 -0.85 3.68; H6 -0.15 -2.16 2.76; H7 1.02 -1.16 3.36; Ta(s) -1.19 -0.20 -1.36; Ta(s) 0.78 -2.77 -0.84; Ta(s) 0.77 2.42 -0.86; N(s) 0.85 0.38 -0.89; Ta(s) 2.95 -0.21 -0.48; Ta(s) -2.30 2.41 -0.47; N(s) -0.75 -1.70 0.18"}, "doubts": ["Some of these results are doubtful; see the notes after them."], "notes_on_the_results": {"doubts": ["In DFT 1 of its 5 starts didn't stay whole, and the lowest of those became Ta(NH3)Br* + Br*, so this minimum may be a high and short-lived one, whose energy is no guide to how strongly the face binds it."]}, "run_times": ["a search for a fragment's poses with the learned potential PET-MAD (103 atoms): 752 s on 16 vCPUs (AMD EPYC).", "relaxations with a learned potential, and not DFT (103 atoms): 24 s on one shared H100.", "rev-vdW-DF2 relaxation of a slab, 6 runs (96 to 103 atoms): 72 to 1,062 s each on 16 vCPUs (AMD EPYC, Intel Xeon).", "rev-vdW-DF2 single point on a slab, with a search for lower electronic states, 3 runs (96 to 103 atoms): 51 to 1,028 s each on 16 vCPUs (Intel Xeon).", "r²SCAN+rVV10 single point on a slab, with a search for lower electronic states, 2 runs (96 to 103 atoms): 514 to 1,219 s each on 16 vCPUs (Intel Xeon).", "optB88-vdW single point on a slab, with a search for lower electronic states, 2 runs (96 to 103 atoms): 78 to 109 s each on 16 vCPUs (AMD EPYC).", "RPBE single point on a slab, with a search for lower electronic states, 2 runs (96 to 103 atoms): 94 to 153 s each on 16 vCPUs (AMD EPYC, Intel Xeon).", "rev-vdW-DF2 force constants of an adsorbate by finite differences in the DFT code, 2 runs (103 atoms): 574 to 677 s each on 16 vCPUs (AMD EPYC)."]}